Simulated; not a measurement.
{"formula": "Si", "space_group": "Pbam", "property": "Bader charges", "method": {"name": "r²SCAN, with Bader's analysis of the density", "program": "our DFT code", "known_error": "In our tests on over 100 crystals, our DFT code's and VASP's mean charges of an element differed by 0.01 e in the median, and by about 0.3 e at most, in perchlorates, where our DFT code's match a calculation with all the electrons."}, "notes": ["Sites are numbered by element in the order of the structure's list, and are given only where an element's atoms differ by 0.05 e or more.", "A Bader charge is not an oxidation state: in a salt it's usually smaller, and in an alloy it also counts how the atoms share the space.", "Our own script averages the atoms' charges, and gives any maximum of the density on a bond between two like atoms of a non-metal or metalloid to those atoms.", "The remaining notes are on the crystal's structure and ground state.", "The gap in r²SCAN is typically 20 to 30% too narrow, by our tests."], "values": {"mean_charges_e": {"Si": 0.0}, "charges_of_unlike_sites_e": {"Si1": 0.0, "Si2": 0.01, "Si3": -0.06, "Si4": 0.05}, "mean_basin_volumes_Å3": {"Si": 20.9}}, "structure": {"cell": {"a": 7.296, "b": 11.94, "c": 3.843}, "sites": [["Si", "4g", 0.0271, 0.1755, 0], ["Si", "4g", 0.1946, 0.3444, 0], ["Si", "4h", 0.1059, 0.0732, 0.5], ["Si", "4h", 0.1409, 0.4552, 0.5]], "relaxed_in": "r²SCAN", "starting_structure": "a calculated one from the Open Quantum Materials Database"}, "ground_state": {"method": "r²SCAN", "program": "our DFT code", "energy_above_hull_meV_per_atom": 75, "magnetic_order": "none"}, "notes_on_the_results": {"notes": ["The remaining notes are on the crystal's structure and ground state.", "The crystal lies 75 meV per atom above another structure of this formula, a measured one (COD 4104917) in space group Fd-3m."]}, "run_times": {"this_property": ["Our DFT code, r²SCAN single point with Bader charges (16 atoms, 120 k-points): 30 s on 4 vCPUs (Intel Xeon)."]}}